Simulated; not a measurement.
{"formula": "Ba8RuAg2", "space_group": "C2/m", "property": "Mössbauer parameters", "of": {"nucleus": "99Ru"}, "method": {"name": "r²SCAN+rVV10", "program": "dft", "known_error": "In our tests its isomer shifts missed 11 measured ones by 0.06 mm/s on average, of a range of 1.9."}, "notes": ["The parameters are for atoms at rest. Velocities are for the γ ray of 89.4 keV. The coupling is eQVzz, for the excited level's tabulated quadrupole moment Q of +231 mb (Stone, IAEA, INDC(NDS)-0833, 2021).", "The isomer shift is against Ru metal, from the density at the nucleus by a straight line that is fitted to the measured shifts of 11 sites. Four of those are complex ions, which we calculated in salts of our own choice. We haven't compared this nucleus's calculated couplings with measured ones."], "caution": "The crystal's structure or ground state is in some doubt; see the notes after the results.", "values": {"sites": {"Ru": {"isomer_shift_mm_per_s": 0.13, "quadrupole_coupling_mm_per_s": -0.13, "Vzz_1e21_V_per_m2": -1.7, "asymmetry": 0.09, "Vzz_axis": "along a"}}}, "structure": {"cell": {"a": 15.134, "b": 8.203, "c": 8.577, "beta": 91.28}, "sites": [["Ba", "4i", 0.195, 0, 0.9007], ["Ba", "4i", 0.2951, 0, 0.4108], ["Ba", "8j", 0.0365, 0.2477, 0.2334], ["Ru", "2a", 0, 0, 0], ["Ag", "4i", 0.0919, 0, 0.5453]], "relaxed_in": "r²SCAN+rVV10", "starting_structure": "a calculated one from the Alexandria database"}, "ground_state": {"method": "r²SCAN+rVV10", "program": "dft", "energy_above_hull_meV_per_atom": 90, "magnetic_order": "none", "kind_of_order_is_decided_in_this_method": false}, "notes_on_the_results": {"notes": ["By Löwdin's projections, Ru's d orbitals hold 7.74 electrons, and dxy + dx²−y² − (dxz + dyz)/2 − dz² is −0.01, with z along the axis of Vzz. These counts move charge from anions to cations, so they compare only between sites with like neighbours, and to about 0.03 electron. A positive imbalance makes Vzz more positive, but uneven p orbitals, which aren't counted, often outweigh it.", "The remaining notes are on the crystal's structure and ground state.", "No moments are counted, by the atomic spheres and the net moment, but the run that gives the ground state's energy is spin-polarised, which the real crystal may not be. Its spin density's absolute value adds up to 0.25 μB per atom. Other results here may be for a state without spin. A rougher run with a net moment of 1 μB held in the primitive cell lay 7.7 meV per atom lower, so a state with moments probably lies lower."]}, "run_times": {"this_property": ["r²SCAN+rVV10 single point with electric field gradients, 2 runs (11 atoms): 21 s (180 k-points) and 41 s (384 k-points) on 16 vCPUs (Intel Xeon).", "r²SCAN+rVV10 single point (11 atoms, 180 k-points, spin-polarised): 5.1 min on 16 vCPUs (Intel Xeon).", "Together these used 99 vCPU-minutes."]}}